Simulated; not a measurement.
{"formula": "GaP", "space_group": "P6_3mc", "property": "point defect", "of": {"defect": "S on P's site"}, "method": {"name": "r²SCAN supercell at one k-point, searched from several starting structures in PBEsol, corrected for its size, and set against HSE06's band edges", "program": "VASP 6.6.1, with our DFT code for the band edges and the permittivity, and pydefect 0.10.1 for the correction", "known_error": "Twenty donors' levels were 0.15 eV from measured ones on average, but the seven deeper than 0.1 eV were 0.4 off and the worst 1.4; formation energies were 0.5 eV off for Schottky and Frenkel pairs, nearly all in halides, and a like calculation of neutral oxygen vacancies was 0.8 eV off."}, "notes": ["Charges from +1 to −1 were calculated, in a supercell of 48 atoms whose images lie 10.0 Å apart. There, at one mean-value k-point, away from Γ, VASP relaxed ten defect structures with PBEsol, and then, with r²SCAN, the best at each charge that the defect held. A relaxation stops, often at its first step in the second functional, once it is predicted to gain under 4 meV more in the first or 8 meV in the second, and that gain is counted. One that runs out of steps may have up to 50 meV left. The size correction (after Kumagai and Oba) uses a static permittivity of 10.9 to 11.6 by axis.", "The remaining notes are on the crystal's structure and ground state.", "The gap in r²SCAN is typically 20 to 30% too narrow, by our tests."], "caution": "Some of these results are doubtful; see the notes after them.", "structure": {"cell": {"a": 3.844, "c": 6.334}, "sites": [["Ga", "2b", "1/3", "2/3", 0], ["P", "2b", "1/3", "2/3", 0.3739]], "relaxed_in": "r²SCAN", "starting_structure": "a calculated one from the Open Quantum Materials Database"}, "values": {"host_band_gap_eV": 2.17, "stable_charges": [1, -1], "further_charges_may_be_stable": true, "transition_levels": [{"charges": "+1/-1", "above_valence_band_eV": 2.11, "below_conduction_band_eV": 0.05}], "formation_energy_with_fermi_level_at_valence_band_top_eV": {"+1": -0.48, "-1": 3.74}, "formation_energy_with_fermi_level_in_mid_gap_eV": 0.6, "growth_for_these_energies": {"favours_the_defect": "most", "chemical_potentials_from_elements_at_0_K_eV": {"S": -1.55, "P": -1.03}, "in_equilibrium_with": ["solid GaS from the Materials Project"]}}, "ground_state": {"method": "r²SCAN", "program": "our DFT code", "energy_above_hull_meV_per_atom": 10, "magnetic_order": "none"}, "notes_on_the_results": {"notes": ["Aligned by the mean electrostatic potential, HSE06's valence-band top lies 0.24 eV below r²SCAN's, and its conduction-band bottom 0.19 eV above r²SCAN's, whose gap is 1.73 eV with the supercell's settings. Unless it is said below, a deep level stays put while those edges move, so its depth changes by that edge's shift.", "The level (+1/−1) takes more than one electron at once, but there the charge 0 lies 0.03 eV higher by a hydrogen-like estimate, so near that a negative U isn't shown.", "At a charge of +1, it has 4 Ga at 2.44 Å, where P had 4 Ga at 2.36 Å. At a charge of −1, it has 3 Ga at 2.34 to 2.37 Å, where P had 4 Ga at 2.36 Å (of which 1 Ga is now 3.83 Å away), and one Ga atom has moved 1.4 Å away from the defect's site.", "With the Fermi level less than 0.48 eV above the valence-band top its energy is below zero, so it would form until it had pushed the Fermi level back.", "The level (+1/−1) lies so near the conduction-band bottom that the charge −1 may not be stable. Only the nearest neighbours are listed, so longer bonds may be left out.", "The remaining notes are on the crystal's structure and ground state.", "The crystal lies 10 meV per atom above another structure of this formula, a measured one (COD 9008846) in space group F-43m."]}, "run_times": {"this_property": ["Our DFT code, r²SCAN single point (4 atoms, 144 k-points): 5 s on 4 vCPUs (Intel Xeon Platinum 8375C).", "Our DFT code, HSE06 single point with band energies (4 atoms, 144 k-points, bands at 2 k-points): 13 s on 16 vCPUs (AMD EPYC).", "Our DFT code, r²SCAN single point with band energies (4 atoms, 320 k-points, bands at 4 k-points): 5 s on 4 vCPUs (AMD EPYC).", "Our DFT code, r²SCAN DFPT Γ-point phonons, permittivity and Born charges with their ground state (4 atoms, 245 k-points, 600-point k-mesh for the density and further k-points of its own for the field's response): 34 s on 4 vCPUs (AMD EPYC).", "pydefect, finite-size charge corrections, 9 runs: 1 to 3 s each on 4 vCPUs (AMD EPYC), summing to 19 s.", "Its runs, timed or not, include those on the perfect crystal, and any on an element, but not those behind its hull of competing phases."]}}